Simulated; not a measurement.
{"formula": "YVF5", "space_group": "C2/c", "property": "orbital make-up of the electronic states", "method": {"name": "r²SCAN+U (U = 1 eV on V), with Löwdin's projections of the states", "program": "our DFT code", "known_error": "In our tests on eleven compounds of Cr to Ni, VASP's U, which acts on other orbitals than our DFT code's, gave the d states 1 to 9 points more of the valence edge, in one made the lowest empty state another band's, and moved the d states' centre up by up to 0.4 eV and the anion's p down by up to 0.6 in the five where those were compared, while another choice of orbitals often changes a share by 10 to 60% of itself."}, "notes": ["Our DFT code projects the states on free atoms' orbitals, made orthogonal by Löwdin's method, and our own script averages over energy, so counts and shares are approximate.", "A shell's centre is the mean energy of the middle 80% of its filled states, over all its element's atoms, and its marks are the means around their 10% and 90% points. Its count includes its share of the bonds, so a formally empty shell has one too.", "What a shell has below the lowest energy that is counted, as in the 2s bands of N, O and F, is left out, so its count can be short.", "Energies are from the valence-band top, and states are counted down to −12 eV. A shell may have gaps between its marks, so its centre is a mean and needn't be a level. Weight in a distant band can pull a mark far out, and the centre too.", "The U lowers the filled states of the shell that it acts on and raises the empty ones, so these figures depend on its size.", "The shares of the highest filled and the lowest empty state are means over any states that are degenerate with them. Those within 0.3 eV can differ, since a flatter band nearby can outweigh that state.", "The d shell of Y is wide enough to take in part of the neighbours' states, so its weight in the filled states can be too high.", "The remaining notes are on the crystal's structure and ground state.", "In our tests on five chlorides and bromides, the gap in r²SCAN with a U was up to 1.5 eV too narrow. We have tested no fluoride, whose gap may be several eV too narrow.", "r²SCAN+U can choose the wrong magnetic order, or give one to a crystal that really has none."], "caution": "Some of these results are doubtful; see the notes after them.", "values": {"filled_shells": {"Y 4d": {"electrons_per_atom": 0.9, "centre_eV": -7.03, "lower_mark_eV": -8.1, "upper_mark_eV": -5.6}, "V 3d": {"electrons_per_atom": 3.4, "centre_eV": -0.78, "lower_mark_eV": -6.8, "upper_mark_eV": 0.0}, "F 2p": {"electrons_per_atom": 5.6, "centre_eV": -6.43, "lower_mark_eV": -7.8, "upper_mark_eV": -5.4}}, "shares_within_0.3_eV_of_the_valence_band_top_percent": {"V 3d": 92, "F 2p": 7, "Y 4d": 1, "the rest": 1}, "shares_within_0.3_eV_of_the_conduction_band_bottom_percent": {"V 3d": 8, "F 2p": 1, "Y 4d": 1, "the rest": 90}, "shares_of_the_highest_filled_state_percent": {"V 3d": 92, "F 2p": 8}, "shares_of_the_lowest_empty_state_percent": {"V 3d": 6, "the rest": 94}}, "structure": {"cell": {"a": 9.117, "b": 6.698, "c": 7.598, "beta": 114.3}, "sites": [["Y", "4e", 0, 0.45, 0.25], ["V", "4a", 0, 0, 0], ["F", "4e", 0, 0.1168, 0.25], ["F", "8f", 0.0082, 0.314, 0.9648], ["F", "8f", 0.245, 0.0271, 0.627]], "relaxed_in": "r²SCAN+U (U = 1 eV on V)", "starting_structure": "a calculated one from the Alexandria database"}, "ground_state": {"method": "r²SCAN+U", "program": "our DFT code", "energy_above_hull_meV_per_atom": 69, "magnetic_order": "antiferromagnetic", "kind_of_order_is_decided_in_this_method": false}, "notes_on_the_results": {"notes": ["The rest of the states lies in shells that aren't named, such as most elements' outer s, or in no orbital, as between the atoms. At the conduction-band bottom it is so large that the named shells are a poor description. Most metals' empty p shells aren't projected on, so their neighbours' counts and shares take in part of that weight.", "The remaining notes are on the crystal's structure and ground state.", "The magnetic order is undecided, since the lowest states are too close to rank with confidence.", "The gap depends on the order: in r²SCAN+U and on the same k-points, another state, with a net moment of 3.0 μB per formula unit, has a gap that is 0.31 eV narrower."]}, "run_times": {"this_property": ["Our DFT code, r²SCAN+U single point with density of states (14 atoms, 100 k-points, 968-point k-mesh for the density of states, spin-polarised): 77 s on 16 vCPUs (AMD EPYC)."]}}